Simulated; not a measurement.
{"formula": "Sr6Ca3Ir", "space_group": "Cmcm", "property": "orbital make-up of the electronic states", "method": {"name": "r²SCAN, with Löwdin's projections of the states", "program": "our DFT code", "known_error": "In our tests on 61 crystals, our DFT code and VASP agreed within 0.05 eV on a centre and 1 point on a share nine times in ten, but another choice of orbitals often changes a share by 10 to 60% of itself, and typically moves a centre by 0.1 eV, or by 0.3 for an early metal's d and 0.7 for a metal's p."}, "notes": ["Our DFT code projects the states on free atoms' orbitals, made orthogonal by Löwdin's method, and our own script averages over energy, so counts and shares are approximate.", "A shell's centre is the mean energy of the middle 80% of its filled states, over all its element's atoms, and its marks are the means around their 10% and 90% points. Its count includes its share of the bonds, so a formally empty shell has one too.", "Energies are from the Fermi level, and states are counted down to −12 eV. A shell may have gaps between its marks, so its centre is a mean and needn't be a level. Weight in a distant band can pull a mark far out, and the centre too.", "Densities of states are of both spins, and are converged to about 5%, except beside narrow peaks and in dips. Those at the Fermi level are averaged over about 0.1 eV, so beside a steep edge they take in its tail.", "The rest of the states lies in shells that aren't named, such as most elements' outer s, or in no orbital, as between the atoms. Most metals' empty p shells aren't projected on, so their neighbours' counts and shares take in part of that weight.", "The empty d shells of Sr and Ca are projected on for the shares, and not for the counts.", "The d shells of Sr and Ca are wide enough to take in part of the neighbours' states, so their weight at the Fermi level can be too high.", "These states are calculated without spin–orbit coupling, which would split Ir 5d."], "structure": {"cell": {"a": 17.895, "b": 17.588, "c": 5.937}, "sites": [["Sr", "4c", 0, 0.0864, 0.25], ["Sr", "4c", 0, 0.7539, 0.25], ["Sr", "8g", 0.162, 0.2486, 0.25], ["Sr", "8g", 0.1644, 0.5816, 0.25], ["Ca", "4c", 0, 0.4096, 0.25], ["Ca", "8g", 0.1706, 0.922, 0.25], ["Ir", "4c", 0, 0.2535, 0.25]], "relaxed_in": "r²SCAN", "starting_structure": "a calculated one from the Alexandria database"}, "values": {"filled_shells": {"Ir 5d": {"electrons_per_atom": 9.0, "centre_eV": -1.83, "lower_mark_eV": -2.0, "upper_mark_eV": -1.4}}, "states_at_the_fermi_level_per_eV_per_atom": 0.84, "mean_states_per_eV_per_atom_in_ranges_from_the_fermi_level": {"−1.5 to 0 eV": 0.74, "−0.3 to 0 eV": 0.86, "0 to 0.3 eV": 0.94, "0 to 1.5 eV": 1.35}, "shares_at_the_fermi_level_percent": {"Sr 4d": 54, "Ca 3d": 21, "Ir 5d": 1, "the rest": 24}, "states_at_the_fermi_level_per_eV_per_atom_of_its_element": {"Sr 4d": 0.75, "Ca 3d": 0.59, "Ir 5d": 0.11}}, "ground_state": {"method": "r²SCAN", "program": "our DFT code", "energy_above_hull_meV_per_atom": 49, "magnetic_order": "none"}, "notes_on_the_results": {"notes": ["Within 1.5 eV of the Fermi level the density of states, per eV and atom and averaged over about 0.1 eV, is highest (1.92) at +1.05 eV. Within 1.5 eV of the Fermi level it is lowest (0.62) at −1.10 eV."]}, "run_times": {"this_property": ["Our DFT code, r²SCAN single point with density of states, 2 runs (20 atoms, 54 k-points, 396-point k-mesh for the density of states): 77 s to 2.4 min each on 16 vCPUs.", "Of these, the runs added for the analysis of the shells (methods run: r²SCAN) used 21 vCPU-minutes.", "Of these, the runs added for the analysis of the Fermi level (methods run: r²SCAN) used 38 vCPU-minutes.", "A calculation may also rest on runs that weren't added for it."]}}